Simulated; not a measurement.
{"formula": "LaScCu2Si2", "space_group": "P-3m1", "property": "relaxed structure and formation energy", "method": {"name": "r²SCAN", "program": "dft", "known_error": "On alloys and other crystals with few anions or none in our tests, it missed measured formation enthalpies by 0.05 eV per atom and volumes by 1.5% on average. Its competing phases and elements may have used one too. Put on one zero, their energies agreed within 0.13 meV per atom in nine of ten, but about one magnetic run in fifty ended in another state."}, "notes": ["A learned potential took the relaxation's first steps, and DFT finished it. No distortion of lower symmetry was looked for, except any that an order of spins or orbitals brings, so the crystal may be unstable against one.", "The hull is built from a list of measured and predicted phases of these elements, in the same method. Most of those were relaxed by a learned potential and then loosely by DFT, which in a few left the potential's cell as it was.", "In our tests the cohesive energies of 22 transition metals missed by 0.4 eV per atom on average, and a compound carries its elements' errors in proportion.", "The states at the Fermi level are averaged over about 0.1 eV.", "Our list of phases has no other structure of this formula, so none was compared."], "structure": {"cell": {"a": 4.153, "c": 7.378}, "sites": [["La", "1a", 0, 0, 0], ["Sc", "1b", 0, 0, 0.5], ["Cu", "2d", "1/3", "2/3", 0.3136], ["Si", "2d", "1/3", "2/3", 0.7158]], "relaxed_in": "r²SCAN", "before_relaxation": {"source": "a calculated one from the Alexandria database", "space_group": "P-3m1", "cell": {"a": 4.184, "c": 7.312}, "sites": [["La", "1a", 0, 0, 0], ["Sc", "1b", 0, 0, 0.5], ["Cu", "2d", "1/3", "2/3", 0.3119], ["Si", "2d", "1/3", "2/3", 0.716]]}}, "values": {"formation_energy_eV_per_atom": -0.693, "energy_above_hull_meV_per_atom": 0, "cohesive_energy_eV_per_atom": 4.87, "band_gap_eV": 0.0, "states_at_fermi_level_per_eV_per_atom": 0.34, "unenhanced_sommerfeld_coefficient_mJ_per_K2_per_mol_of_atoms": 0.8, "density_g_per_cm3": 5.53, "volume_Å3_per_atom": 18.37, "magnetic_order": "none", "dimensions_of_bonding": 3, "is_polar": false, "nearest_neighbours_Å": {"Cu–Si": 2.41, "Sc–Cu": 2.76, "La–Si": 3.19}, "neighbours": {"La": "6 Si at 3.19 Å, 6 Cu at 3.33 Å and 2 Sc at 3.69 Å", "Sc": "6 Cu at 2.76 Å, 6 Si at 2.88 Å and 2 La at 3.69 Å", "Cu": "4 Si (3 at 2.41 and 1 at 2.97 Å), 3 Sc at 2.76 Å and 3 La at 3.33 Å", "Si": "4 Cu (3 at 2.41 and 1 at 2.97 Å), 3 Sc at 2.88 Å and 3 La at 3.19 Å"}, "shortest_distances_of_other_pairs_Å": {"Cu–Cu": 3.65, "Si–Si": 3.99}, "lowest_mixture_of_other_formulas": [{"formula": "LaCuSi", "space_group": "P6_3/mmc", "share_of_atoms": 0.5, "formation_energy_eV_per_atom": -0.669, "structure_is_from": "the Materials Project"}, {"formula": "ScCuSi", "space_group": "P-62m", "share_of_atoms": 0.5, "formation_energy_eV_per_atom": -0.696, "structure_is_from": "the Materials Project"}], "energy_above_that_mixture_meV_per_atom": -10}, "notes_on_the_results": {"notes": ["The formation energy is relative to double hcp La, hcp Sc (ferromagnetic in r²SCAN, unlike the real metal; the moments lower it by about 40 meV per atom), fcc Cu and diamond Si.", "The relaxed crystal is itself among the listed phases, one from Alexandria.", "No lower state came from starting with parallel or opposed spins."]}, "run_times": {"relaxation_and_ground_state": ["The learned potential PET-MAD, first guess at the structure, which DFT may not use (6 atoms): 13 s on 4 vCPUs (AMD EPYC).", "r²SCAN single point, 10 runs: from 7 s (6 atoms, 375 k-points, light settings) to 21 s (12 atoms, 225 k-points, spin-polarised, light settings) on 4 vCPUs (AMD EPYC), summing to 1.9 min.", "r²SCAN single point, 2 runs (12 atoms, spin-polarised, light settings): 16 s (288 k-points) and 18 s (250 k-points) on 16 vCPUs (AMD EPYC).", "r²SCAN relaxation (6 atoms, 375 k-points, 4 steps): 17 s on 4 vCPUs (AMD EPYC).", "r²SCAN single point with band energies (6 atoms, 450 k-points, bands at 238 k-points): 17 s on 4 vCPUs (AMD EPYC).", "Together these used 20 vCPU-minutes."]}}